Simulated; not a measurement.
{"formula": "SmOBr", "space_group": "P4/nmm", "property": "electric field gradients and quadrupole couplings", "method": {"name": "r²SCAN+rVV10", "program": "our DFT code", "known_error": "In our tests on 74 crystals, 83 quadrupole couplings of various elements lay typically 10% from the measured ones, and within 25% four times in five, though small ones can be far off."}, "notes": ["The gradients are for atoms at rest. Vzz is the tensor's principal value of largest size. A coupling is the size of eQVzz/h, for the isotope's tabulated quadrupole moment Q (Stone, IAEA, INDC(NDS)-0833, 2021).", "Any hyperfine field from the 4f moments of Sm is left out.", "The remaining notes are on the crystal's structure and ground state.", "Sm is calculated as trivalent, with its 4f electrons held in the core, so their moment and levels are left out. Its PAW file is pslibrary's, regenerated with an added f projector that was set by agreement with VASP.", "Sm's empty 4f level may really lie below the conduction band, and narrow the gap.", "The gap in r²SCAN+rVV10 is usually too narrow, unless a real 4f level lies inside it."], "structure": {"origin_choice": 2, "cell": {"a": 3.94, "c": 7.909}, "sites": [["Sm", "2c", 0.25, 0.25, 0.1479], ["O", "2a", 0.75, 0.25, 0], ["Br", "2c", 0.25, 0.25, 0.6531]], "relaxed_in": "r²SCAN+rVV10", "starting_structure": "a measured one from the Crystallography Open Database"}, "values": {"sites": {"Sm": {"Vzz_1e21_V_per_m2": null}, "O": {"Vzz_1e21_V_per_m2": 0.7, "asymmetry": 0.0, "isotope": "17O", "quadrupole_coupling_size_MHz": 0.435, "highest_NQR_line_MHz": 0.13}, "Br": {"Vzz_1e21_V_per_m2": -6.22, "asymmetry": 0.0, "Vzz_axis": "along c", "isotope": "79Br", "quadrupole_coupling_size_MHz": 46.4, "highest_NQR_line_MHz": 23.2}}}, "ground_state": {"method": "r²SCAN+rVV10", "program": "our DFT code", "energy_above_hull_meV_per_atom": 0, "magnetic_order_without_4f_moments": "none"}, "notes_on_the_results": {"notes": ["In 10²¹ V/m², Vzz comes out as +13.1 (asymmetry 0.00) at Sm. That isn't given as a value, since the 4f electrons are frozen as a round shell, which leaves out their own gradient.", "By Löwdin's projections, Br's p orbital along the axis of Vzz holds 1.85 electrons, and the two across it 1.81 each on average. These counts move charge from anions to cations, so they compare only between sites with like neighbours, and to about 0.03 electron. In our tests an imbalance of under 0.2 electron followed the gradient poorly."]}, "run_times": {"this_property": ["Our DFT code, r²SCAN+rVV10 single point with electric field gradients (6 atoms, 294 k-points): 7 s on 4 vCPUs (AMD EPYC).", "Our DFT code, r²SCAN+rVV10 single point (6 atoms, 294 k-points): 8 s on 4 vCPUs (AMD EPYC).", "Together these used 60 vCPU-seconds."]}}